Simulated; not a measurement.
{"formula": "Ca2ZrTiGe2O10", "space_group": "P-1", "property": "lattice thermal conductivity", "of": {"temperature_K": 600}, "method": {"name": "the phonons' Boltzmann equation with three-phonon, four-phonon and isotope scattering, and wave-like tunnelling between branches, on forces from r²SCAN", "program": "The DFT code, phono3py 4.13 and FourPhonon 1.3, with our own scripts for the force constants", "known_error": "In our test of r²SCAN near 300 K on 7 crystals with such strongly damped phonons, it was typically a factor of 1.4 from the measured value, and mostly too low."}, "notes": ["Zr and Ti are ordered here on sites with like surroundings, over which a real sample may mix them at random. The conductivity is the ordered model's. Scattering by disorder is left out, so the disordered alloy's may be several times lower, above all where it mixes unlike masses.", "The conductivity is a mean over directions, for the perfect lattice as it is at 0 K, whether or not that survives to this temperature.", "The force constants were fitted to the forces in 142 randomly displaced supercells, with Born charges found by perturbation theory with r²SCAN.", "The strongest bonds set the cubic forces' share, which says little of a loosely held atom.", "The carriers' medians are weighted by the heat that each mode carries, and that of the free path needn't be the product of the other two. These medians follow whichever modes still carry the heat, so more scattering can raise them.", "Branches are counted from the lowest at each wavevector.", "The phonons' mesh has 441 wavevectors, and a listed mode's share of the heat is that of all its equivalent wavevectors together. The modes nearest Γ also stand for the longer waves that the mesh misses, so their shares, and those of the lowest frequencies, depend on the mesh. The four-phonon rates are sampled at random, so the lifetime and share of a mode that is scattered mostly that way can be far off.", "Tunnelling between branches is in the conductivity, and is left out of the shares of the heat and of the medians.", "An element's sites are numbered in the order in which the structure lists them.", "Wavevectors q are in the reciprocal axes of the conventional cell.", "The remaining notes are on the crystal's structure and ground state.", "In a wide-gap oxide of Ti, V, Nb, Ta, Mo or W, the gap in r²SCAN is typically 0 to 15% below the measured edge of absorption, by our tests."], "caution": "Some of these results are doubtful; see the notes after them.", "values": {"conductivity_W_per_m_K": 2.0, "conductivity_by_axis_W_per_m_K": {"a": 2.0, "b": 2.2, "c": 2.0}, "principal_conductivities_W_per_m_K": [1.7, 2.1, 2.3], "isotopically_pure_conductivity_W_per_m_K": 2.1, "conductivity_in_100_nm_grains_W_per_m_K": 1.9, "conductivity_by_axis_within_one_100_nm_grain_W_per_m_K": {"a": 1.9, "b": 2.0, "c": 1.9}, "frequency_below_which_heat_is_carried_in_100_nm_grains_cm-1": {"50%": 101, "90%": 539}, "percent_of_heat_by_the_lowest_three_branches_in_100_nm_grains": 51, "lattice_thermal_diffusivity_mm2_per_s": 0.68, "isochoric_heat_capacity_MJ_per_m3_K": 3.01, "heat_carriers": {"median_free_path_nm": 2.8, "median_speed_km_per_s": 3.1, "median_lifetime_ps": 0.96, "percent_of_heat_capacity_that_carries_half_the_heat": 1.2}, "frequency_below_which_heat_is_carried_cm-1": {"50%": 83, "90%": 521}, "percent_of_heat_by_frequency_cm-1": {"0 to 100": 55, "100 to 200": 18, "200 to 300": 9, "300 to 400": 4, "400 to 500": 4, "500 to 600": 5, "600 to 700": 4, "over 700": 2}, "percent_of_heat_by_branch": {"1": 16, "2": 25, "3": 16, "4": 2, "5": 2, "6": 2, "7 to 48": 38}, "modes_that_carry_the_most_heat": [{"branch": 2, "at": "q = (0, 0, 1/7)", "equivalent_wavevectors": 2, "frequency_cm-1": 30, "speed_km_per_s": 4.5, "lifetime_ps": 12, "percent_of_heat": 2.9}, {"branch": 3, "at": "q = (0, 0, 1/7)", "equivalent_wavevectors": 2, "frequency_cm-1": 46, "speed_km_per_s": 6.1, "lifetime_ps": 5.6, "percent_of_heat": 2.6}, {"branch": 1, "at": "q = (0, 0, 1/7)", "equivalent_wavevectors": 2, "frequency_cm-1": 25, "speed_km_per_s": 3.8, "lifetime_ps": 14, "percent_of_heat": 2.6}, {"branch": 2, "at": "q = (1/9, 0, −1/7)", "equivalent_wavevectors": 2, "frequency_cm-1": 33, "speed_km_per_s": 4.1, "lifetime_ps": 10, "percent_of_heat": 2.2}, {"branch": 3, "at": "q = (0, 1/7, 0)", "equivalent_wavevectors": 2, "frequency_cm-1": 67, "speed_km_per_s": 6.7, "lifetime_ps": 2.8, "percent_of_heat": 2.0}, {"branch": 2, "at": "q = (1/9, 0, 0)", "equivalent_wavevectors": 2, "frequency_cm-1": 32, "speed_km_per_s": 4.2, "lifetime_ps": 8.5, "percent_of_heat": 2.0}, {"branch": 2, "at": "q = (1/9, −1/7, 0)", "equivalent_wavevectors": 2, "frequency_cm-1": 39, "speed_km_per_s": 3.9, "lifetime_ps": 7.9, "percent_of_heat": 1.9}, {"branch": 3, "at": "q = (0, 1/7, −1/7)", "equivalent_wavevectors": 2, "frequency_cm-1": 64, "speed_km_per_s": 6.5, "lifetime_ps": 2.9, "percent_of_heat": 1.9}], "heat_capacity_weighted_anharmonic_linewidth_percent_of_frequency": 7.1, "cubic_forces_at_classical_thermal_displacements_percent_of_harmonic": 22, "four_phonon_percent_of_heat_carrying_phonons_scattering": 21, "tunnelling_percent_of_conductivity": 43}, "structure": {"cell": {"a": 5.479, "b": 5.728, "c": 7.316, "alpha": 104.93, "beta": 101.63, "gamma": 107.1}, "sites": [["Ca", "2i", 0.3356, 0.6772, 0.7063], ["Zr", "1a", 0, 0, 0], ["Ti", "1b", 0, 0, 0.5], ["Ge", "2i", 0.3248, 0.6865, 0.2538], ["O", "2i", 0.0921, 0.9405, 0.7389], ["O", "2i", 0.0769, 0.6773, 0.3764], ["O", "2i", 0.2855, 0.3766, 0.1091], ["O", "2i", 0.3187, 0.8858, 0.1101], ["O", "2i", 0.3821, 0.2315, 0.55]], "relaxed_in": "r²SCAN", "starting_structure": "a calculated one from the Materials Project"}, "ground_state": {"method": "r²SCAN", "program": "dft", "energy_above_hull_meV_per_atom": 5, "magnetic_order": "none"}, "notes_on_the_results": {"notes": ["The direction of the lowest principal value lies 40° from a.", "The conductivity would be 18% higher without four-phonon scattering, and unchanged in the relaxation-time approximation.", "Our own correction for the longest sound waves, which phono3py's mesh samples poorly, gives 8% of the conductivity.", "The grains' walls are taken to scatter every phonon. The conductivity in grains includes 0.87 W/(m K) of tunnelling, which was calculated again with the walls' scattering added to the modes' widths. The values by axis within one grain include tunnelling.", "Tunnelling isn't calculated again for the mean values without four-phonon scattering and with one isotope of each element, but is held at 0.87 W/(m K).", "By the fitted force constants, the lowest optical mode at Γ is 109 cm⁻¹, with 54% of its kinetic energy on O (18% on O3 and 15% on O5), 26% on Ca and 20% on Ge; and the lowest mode of the waves that double the cell, at q = (1/2, 0, 0), is 52 cm⁻¹, with 33% of its kinetic energy on Ca, 32% on Zr and 18% on O. A mode can be low because its atoms are heavy, so these shares needn't show which atom is held most loosely.", "At 600 K its phonons are strongly damped. Heat then also shifts their frequencies, which is left out, and can change the value by a third or more.", "A separate calculation of its harmonic spectrum, by frozen waves, found no imaginary mode at its own wavevectors."]}, "run_times": {"this_property": ["Drawing of randomly displaced supercells: 3 s on 4 vCPUs (Intel Xeon).", "r²SCAN single point, 106 runs: from 8 s (80 atoms, 4 k-points) to 23 s (64 atoms, 2×2×2 k-mesh) on 16 vCPUs (AMD EPYC), summing to 23 min.", "r²SCAN single point, 40 runs: from 12 s (48 atoms, 6 k-points) to 24 s (48 atoms, 2×2×2 k-mesh) on 4 vCPUs (AMD EPYC), summing to 12 min.", "r²SCAN DFPT permittivity and Born charges with their ground state (16 atoms, 60 k-points, further k-points of its own for the field's response): 24 s on 16 vCPUs (AMD EPYC).", "phono3py and FourPhonon, phonon Boltzmann transport with three-phonon scattering and randomly sampled four-phonon processes, after a fit of force constants to given forces (16 atoms, 441 three-phonon q-points): 11 min on 16 vCPUs (AMD EPYC).", "Together these used 9.9 vCPU-hours."]}}